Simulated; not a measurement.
{"formula": "BaMnO3", "space_group": "R-3m", "property": "dielectric response", "method": {"name": "r²SCAN+U (U = 1.7 eV on Mn) finite displacements for the vibrations and the Born charges, by forces and Berry phases, and HSE06 perturbation theory for the electronic permittivity, at 0 K, in its magnetic order", "program": "dft", "known_error": "In our tests of this method on magnetic insulators in which HSE06 gave a value, most of them with a U, the electronic permittivity was typically 5% from the measured one (12 crystals, whose mean errors reached 10%), and the static one typically 7% (15, many measured at room temperature, whose mean errors reached 21%)."}, "notes": ["Perturbation theory here doesn't take r²SCAN with spin, so the electronic permittivity is HSE06's, on the same structure.", "The indices and the reflectance, at normal incidence, hold well below the gap and above the vibrations, and the polarisability is by Clausius and Mossotti's relation. A single permittivity is a mean over directions, and the single index and the reflectance follow from the mean electronic permittivity. The principal indices are listed lowest first, and the birefringence is their spread.", "Tensors have x along a and y in the plane of a and b, and a Born tensor is that of the atom at its site's listed position, with a row for each direction of the field. An element's sites are numbered in the structure's order.", "The listed frequencies are harmonic, at Γ and transverse, with each degenerate set given once. Stability away from Γ wasn't calculated.", "The remaining notes are on the crystal's structure and ground state.", "In our tests on oxides, the gap in r²SCAN with a U missed measured ones by 0.5 eV on average, and was about as often too wide as too narrow.", "r²SCAN+U can choose the wrong magnetic order, or give one to a crystal that really has none."], "values": {"static_permittivity": 20.2, "electronic_permittivity": 5.21, "ionic_permittivity": 15.0, "refractive_index": 2.28, "principal_refractive_indices": [2.167, 2.167, 2.499], "birefringence": 0.332, "reflectance_below_the_gap": 0.153, "electronic_polarisability_Å3_per_formula_unit": 9.05, "static_permittivity_tensor": [[16.1, 0, 0], [0, 16.1, 0], [0, 0, 28.3]], "electronic_permittivity_tensor": [[4.69, 0, 0], [0, 4.69, 0], [0, 0, 6.24]], "born_charges_e": [{"site": "Ba1", "mean": 3.05, "tensor": [[3.28, 0, 0], [0, 3.28, 0], [0, 0, 2.58]]}, {"site": "Ba2", "mean": 2.92, "tensor": [[3.0, 0, 0], [0, 3.0, 0], [0, 0, 2.75]]}, {"site": "Mn1", "mean": 3.38, "tensor": [[1.67, 0, 0], [0, 1.67, 0], [0, 0, 6.8]]}, {"site": "Mn2", "mean": 4.69, "tensor": [[4.17, 0, 0], [0, 4.17, 0], [0, 0, 5.71]]}, {"site": "O1", "mean": -2.83, "tensor": [[-1.48, 0, 0], [0, -4.16, 1.58], [0, 2.07, -2.84]]}, {"site": "O2", "mean": -2.19, "tensor": [[-2.06, 0.43, 0.11], [0.43, -1.56, -0.07], [-0.13, 0.08, -2.97]]}], "infrared_active_frequencies_cm-1": [88, 103, 110, 153, 160, 263, 332, 345, 382, 427, 433, 441, 517, 572, 631, 704], "permittivity_that_each_adds": [0.74, 0.08, 2.16, 3.91, 0.31, 1.09, 0.33, 2.53, 1.39, 0.03, 0.36, 0.45, 1.07, 0.46, 0.05, 0.03], "other_optical_frequencies_cm-1": [100, 114, 195, 224, 259, 298, 355, 420, 435, 548, 586, 660], "highest_polar_longitudinal_frequency_cm-1": 730}, "measured": ["Measured on BaMnO3 (P63/mmc): highest zone-centre phonon 663 cm⁻¹ (powder, 300 K, IR reflectivity).", "Measured on BaMnO3 (P63/mmc): highest zone-centre phonon 653 cm⁻¹ (295 K, far-infrared ellipsometry).", "Measured on BaMnO3 (P63/mmc): highest zone-centre phonon 660 cm⁻¹ (300 K, Raman scattering)."], "structure": {"cell": {"a": 5.673, "c": 20.963}, "sites": [["Ba", "3a", 0, 0, 0], ["Ba", "6c", 0, 0, 0.2193], ["Mn", "3b", 0, 0, 0.5], ["Mn", "6c", 0, 0, 0.3813], ["O", "9e", 0.5, 0, 0], ["O", "18h", 0.1469, 0.8531, 0.5585]], "relaxed_in": "r²SCAN+U (U = 1.7 eV on Mn)", "starting_structure": "a calculated one from the Materials Project"}, "ground_state": {"method": "r²SCAN+U", "program": "dft", "energy_above_hull_meV_per_atom": 0, "magnetic_order": "antiferromagnetic"}, "notes_on_the_results": {"notes": ["Of the 15.0 that the ions add to the mean permittivity, 3.91 comes from the vibration at 153 cm⁻¹ (kinetic energy 44% Ba, 34% O and 22% Mn), 2.53 from that at 345 cm⁻¹ (65% O and 35% Mn) and 2.16 from that at 110 cm⁻¹ (59% Ba, 21% Mn and 20% O). The lowest vibration that adds 0.1 or more is at 88 cm⁻¹ (83% Ba), and adds 0.74. The polar vibrations' mean frequency, weighted by what each adds and taken over inverse squares, is 170 cm⁻¹.", "The lowest optical vibration's kinetic energy is 83% Ba, and the highest one's 86% O and 14% Mn.", "The structure's symmetry forbids piezoelectricity.", "For comparison, the crystal was relaxed again and calculated wholly in PBEsol, with a U of 3.9 eV on Mn. Its volume there is 1.7% smaller. That gives a mean electronic permittivity of 6.18 and a static one of 21.7, with the lowest vibration at 81 cm⁻¹. That relaxation, and any run in PBEsol with phonons or Berry phases, count in this record's times, but not in its values."]}, "run_times": {"this_property": ["r²SCAN+U finite-difference Γ-point phonons with their ground state (30 atoms, 49 k-points, spin-polarised): 20 min on 16 vCPUs (AMD EPYC).", "r²SCAN+U single point with Berry-phase polarisation, 13 runs (30 atoms, 5×5×5 k-mesh, spin-polarised): 2.0 to 6.7 min each on 16 vCPUs (AMD EPYC), summing to 56 min.", "HSE06 single point (30 atoms, 16 k-points, spin-polarised): 29 s on 16 vCPUs (AMD EPYC).", "HSE06 DFPT permittivity and Born charges with their ground state (30 atoms, 16 k-points, spin-polarised): 20 min on 32 vCPUs (AMD EPYC).", "PBEsol+U single point, 2 runs (30 atoms, spin-polarised): 14 s (32 k-points) and 38 s (98 k-points) on 4 vCPUs.", "PBEsol+U relaxation (30 atoms, 32 k-points, spin-polarised, 7 steps): 36 s on 4 vCPUs (Intel Xeon 6975P-C).", "PBEsol+U single point with band energies, 2 runs (30 atoms, 98 k-points, spin-polarised): 37 s (bands at 40 k-points) and 38 s (bands at 14 k-points) on 4 vCPUs (Intel Xeon 6975P-C).", "PBEsol+U DFPT Γ-point phonons, permittivity and Born charges with their ground state (30 atoms, 49 k-points, 160-point k-mesh for the field's response in a reduced basis, spin-polarised): 41 min on 32 vCPUs (AMD EPYC).", "Together these used 53 vCPU-hours."]}}